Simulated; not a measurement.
{"subject": "AlSb with Te on 1.56% of the Sb sites (2.7×10²⁰ cm⁻³)", "series": ["Dopants on 1.56% of the Sb sites of AlSb (2.7×10²⁰ cm⁻³)", "Te on Sb in AlSb"], "host": {"name": "AlSb", "space_group": "F-43m", "conventional_vectors_ang": {"a": [6.158, 0.0, 0.0], "b": [0.0, 0.0, 6.158], "c": [0.0, -6.158, 0.0]}, "about": "Its lattice was relaxed beforehand in our DFT code, with r²SCAN+rVV10.", "conduction_edge_at": "0.88 of the way from Γ to X", "valence_edge_at": "Γ"}, "cell": {"about": "One neutral dopant in a periodic cell with the undoped lattice, so the dopants form an ordered array, all of them substitutional, with no pairs, clusters or compensating defects. It doesn't show whether so much can be dissolved, or how much of it would be active in a real sample. In particular, one neutral dopant can't form a negative DX centre by taking another's electron.", "formula": "Al64Sb63Te", "nearest_dopants_apart_ang": 17.4, "vectors_ang": [[0.0, 12.316, 12.316], [12.316, 0.0, 12.316], [12.316, 12.316, 0.0]]}, "structure": {"method": "r²SCAN in VASP 6.6.1 (our patched build), on a k-mesh of 3×3×3, through Γ, with our own optimiser. PBEsol first relaxed 6 starts with no symmetry in a cell of 64 atoms: the dopant on its site, with its neighbours moved out or in, with a bond broken in either of two ways, and shaken. r²SCAN then relaxed the lowest few there, each with the symmetry that it nearly had, and the best once more with no symmetry and a bond stretched. The lowest, and up to three others that might be lower at this concentration, were then relaxed in this cell. A form with less symmetry is taken only if it's lower by about 0.03 eV. In r²SCAN, a dopant whose valence differs from the replaced atom's began with a moment, and unless one is given lost it, or was lower without it. A hybrid's own relaxation, which wasn't run, might trap a carrier that this leaves free.", "site": "Sb site, beside 4 Al", "point_group": "-43m", "keeps_the_site's_symmetry": true, "dopant's_move_ang": 0.0, "bonds_ang": ["Al 2.760", "Al 2.760", "Al 2.760", "Al 2.760"], "the_replaced_atom's_bonds_ang": ["Al 2.667", "Al 2.667", "Al 2.667", "Al 2.667"], "atoms_near_the_dopant_ang": ["Te 0.000 0.000 0.000", "Al -1.593 1.593 1.593", "Al -1.593 -1.593 -1.593", "Al 1.593 1.593 -1.593", "Al 1.593 -1.593 1.593"]}, "lattice_strain": {"method": "r²SCAN in VASP 6.6.1 (our patched build): the doped cell's stress, less the undoped cell's and corrected for the plane waves' cutoff and the forces left on its atoms, over the host's stiffness. This is the strain that would free the cell, to first order, averaged over the dopant's orientations. It includes the free carriers' own effect. The bands below are at the undoped lattice, and the gap's further change is the undoped host's under this strain, in r²SCAN.", "known_error": "Against measured lattices, for 17 dopants in Si, Ge, diamond, GaAs, GaSb and two oxides, the median error in the strain over the dopants' density was 0.25 Å³, or 9%, with every sign right, which passed our check. In those oxides, Nb's in SrTiO₃ was 1% too large, and Sn's in In₂O₃ 37% too small. It has no layered host.", "mean_linear_strain_percent": -0.007, "linear_strain_over_the_dopants'_density_ang3": -0.24, "gap's_further_change_eV": 0.0}, "bands": {"method": "Each method is a self-consistent run in VASP 6.6.1 (our patched build) on the structure above, with a Gaussian smearing of 0.08 eV and no spin–orbit coupling. Our own script unfolds its orbitals by projecting them on the host's Bloch states. A doped cell's band edge is where most of the weight of the host's edge state has gone, so the dopant's own states may lie in the gap beyond it. Where the dopant splits degenerate states, an edge or valley is the mean of those that fold onto one k-point of the cell. Changes are from the same cell with no dopant, and an edge's own shift is against the mean potential at the cores of the host's atoms beyond the dopant's neighbours. A share on an atom is that of the weight within all the atoms' spheres. Carriers count as free where over half of their orbital (or 35%, if that gives a whole number of them) lies on the host's few states nearest the edge, or nearly all on its nearest dozen, and the edge itself holds some. Two filled orbitals that share one such state evenly count as one. The plane waves reach 330 eV, with the PAW files Al_GW, Sb_GW and Te_GW. The undoped host's Fermi surface for that many carriers comes from fine k-meshes of its primitive cell, in the same method, at 0 K, and gives the rigid bands' values. The unfolded band's shift and slope at 2 pairs of k-points then give the values with the dopant, and those with the same carriers in a uniform background in its place. Those points lie away from the array's Bragg planes, on HSE06's surface for the nearest of 0.5, 1, 2 or 3 carriers in the cell. An ordered array also slows an orbital just by mixing in the host's states that it folds nearby, as a random alloy wouldn't. So the slope is divided by that which the same mixture of up to 14 of the nearest would have in the rigid bands. The Fermi level and the edges keep the array's repulsion between those states, except among nearly level ones, whose mean is taken. The optical mass is ne²/ε₀ωp², with ωp unscreened, so a measured plasma edge lies lower by about √ε∞. It has no enhancement by phonons. None of these functionals has the carriers' dynamical screening, which narrows a real doped crystal's gap, and only the hybrid has part of their exchange. The array folds host states near the conduction edge onto each other, and the dopant's self-consistent potential mixes them. The scattering potential is the root-mean-square matrix element between those that first become nearly level, about 0.02 eV from the edge and 1.02 Å⁻¹ apart, times the cell's volume. Where a second band is nearly level at the same wavevector, the mean includes the element with it too, which may be zero by symmetry. In the Born approximation the rate of scattering between them goes as its square. It isn't a mobility, and says nothing of scattering between other states. It's left out where the dopant mixes them strongly with further levels.", "known_error": "The masses missed our check against measured plasma energies: for 10 pairs of host and dopant, HSE06's median error was 32%, and the meta-GGAs' 19 to 34%. In HSE06, Mo in In₂O₃ got no mass, and counts as a miss. P in Ge was within 1%, Sn in In₂O₃ about 10% too light, C in GaAs 45% too heavy, and Nb in SrTiO₃ 65% too light. Two labs' masses for Al in ZnO themselves differ by a factor of 1.8. The rise of the absorption edge, or of the Fermi level over the valence edge, missed our check: for 10 donors in oxides and GaN, HSE06's was always above the measured one, by a median of 0.24 eV, or 82%, and the meta-GGAs' by 0.23 to 0.29 eV. It had the right order in 39 of the 41 pairs of one lab's samples that differ by over 0.05 eV. The gap's narrowing by carriers missed our check: for Si in β-Ga₂O₃ and Zn in GaAs, HSE06 gave only about 12% of that inferred from measurements, and the meta-GGAs about 5%. In our tests on F in ZnO and Al in Si, a cutoff of 620 eV with finer grids moved the meta-GGAs' change of gap, Fermi level and mass by at most 1%. For Al in 54 atoms of Si, a finer k-mesh moved HSE06's by 3%, 1% and under 1%. The array's shape matters. For 147 dopants in two shapes of cell, scaled to one concentration, r²SCAN's change of gap differed by a median of 0.012 eV (28% of it), and for one in ten by over 0.04 eV, or more than its own size. Between two shapes of cell, for 120 donors and acceptors in r²SCAN, the dopant's effect on the Fermi level differed by a median of 0.006 eV (2% of its depth), and for one in ten by over 0.04 eV (9%). Its effect on the mass differed by under 4% of the mass for nine in ten.", "r²SCAN, a meta-GGA": {"k_mesh": "5×5×5, through Γ", "spin": "It was run without spin.", "outcome": "Each dopant gives 1 free electron to the host's conduction band, or 2.7×10²⁰ cm⁻³.", "undoped_gap_eV": 1.469, "gap_change_eV": -0.009, "conduction_edge": {"shift_eV": -0.033, "weight_kept_percent": 96, "on_the_dopant_percent": 2.8}, "valence_edge": {"shift_eV": -0.024, "weight_kept_percent": 99, "on_the_dopant_percent": 0.5}, "next_valleys": [{"band": "conduction", "at": "L", "from_the_edge_when_undoped_eV": 0.229, "change_eV": -0.005}, {"band": "conduction", "at": "Γ", "from_the_edge_when_undoped_eV": 0.626, "change_eV": 0.012}], "free_electrons": {"with_the_dopant": {"fermi_level_above_the_conduction_edge_eV": 0.112, "fermi_level_above_the_valence_edge_eV": 1.571, "optical_mass_in_electron_masses": 0.39, "unscreened_plasma_energy_eV": 0.972}, "undoped_in_a_uniform_background": {"gap_change_eV": -0.004, "fermi_level_above_the_conduction_edge_eV": 0.114, "optical_mass_in_electron_masses": 0.386, "unscreened_plasma_energy_eV": 0.978}, "undoped_with_rigid_bands": {"fermi_level_above_the_conduction_edge_eV": 0.114, "optical_mass_in_electron_masses": 0.386, "unscreened_plasma_energy_eV": 0.977, "states_at_the_fermi_level_per_eV_cm3": 3.5e+21}, "rigid_bands'_change_with_spin_orbit_coupling": {"fermi_level's_depth_eV": -0.001, "optical_mass_percent": 1}}, "band_at_the_fermi_surface": {"slope_over_the_undoped_band's": 0.99, "at_each_pair_of_k_points": [0.99, 0.99], "with_only_the_seven_nearest_put_down_to_the_array": 0.98, "with_the_array's_own_slowing": 0.93, "weight_kept_percent": 92, "on_the_dopant_percent": 3.1, "mostly_in_its_shell": "s", "on_the_replaced_atom_when_undoped_percent": 0.9}, "scattering_potential_for_electrons_eV_ang3": 110.0}, "TASK, a meta-GGA made for band gaps": {"k_mesh": "5×5×5, through Γ", "spin": "It was run without spin.", "outcome": "Each dopant gives 1 free electron to the host's conduction band, or 2.7×10²⁰ cm⁻³.", "undoped_gap_eV": 2.083, "gap_change_eV": -0.026, "conduction_edge": {"shift_eV": -0.05, "weight_kept_percent": 94, "on_the_dopant_percent": 2.9}, "valence_edge": {"shift_eV": -0.025, "weight_kept_percent": 98, "on_the_dopant_percent": 0.5}, "next_valleys": [{"band": "conduction", "at": "L", "from_the_edge_when_undoped_eV": 0.373, "change_eV": -0.003}, {"band": "conduction", "at": "Γ", "from_the_edge_when_undoped_eV": 0.956, "change_eV": 0.03}], "free_electrons": {"with_the_dopant": {"fermi_level_above_the_conduction_edge_eV": 0.114, "fermi_level_above_the_valence_edge_eV": 2.171, "optical_mass_in_electron_masses": 0.379, "unscreened_plasma_energy_eV": 0.986}, "undoped_in_a_uniform_background": {"gap_change_eV": -0.02, "fermi_level_above_the_conduction_edge_eV": 0.117, "optical_mass_in_electron_masses": 0.376, "unscreened_plasma_energy_eV": 0.991}, "undoped_with_rigid_bands": {"fermi_level_above_the_conduction_edge_eV": 0.115, "optical_mass_in_electron_masses": 0.377, "unscreened_plasma_energy_eV": 0.989, "states_at_the_fermi_level_per_eV_cm3": 3.3e+21}}, "band_at_the_fermi_surface": {"slope_over_the_undoped_band's": 0.99, "at_each_pair_of_k_points": [1.0, 0.99], "with_only_the_seven_nearest_put_down_to_the_array": 0.99, "with_the_array's_own_slowing": 0.93, "weight_kept_percent": 91, "on_the_dopant_percent": 3.3, "mostly_in_its_shell": "s", "on_the_replaced_atom_when_undoped_percent": 0.9}, "scattering_potential_for_electrons_eV_ang3": 110.0}, "LAK, a meta-GGA made for gaps and bonding": {"k_mesh": "5×5×5, through Γ", "spin": "It was run without spin.", "outcome": "Each dopant gives 1 free electron to the host's conduction band, or 2.7×10²⁰ cm⁻³.", "undoped_gap_eV": 1.645, "gap_change_eV": -0.008, "conduction_edge": {"shift_eV": -0.033, "weight_kept_percent": 95, "on_the_dopant_percent": 3.1}, "valence_edge": {"shift_eV": -0.025, "weight_kept_percent": 99, "on_the_dopant_percent": 0.5}, "next_valleys": [{"band": "conduction", "at": "L", "from_the_edge_when_undoped_eV": 0.216, "change_eV": -0.003}, {"band": "conduction", "at": "Γ", "from_the_edge_when_undoped_eV": 0.706, "change_eV": 0.004}], "free_electrons": {"with_the_dopant": {"fermi_level_above_the_conduction_edge_eV": 0.109, "fermi_level_above_the_valence_edge_eV": 1.746, "optical_mass_in_electron_masses": 0.383, "unscreened_plasma_energy_eV": 0.982}, "undoped_in_a_uniform_background": {"gap_change_eV": 0.0, "fermi_level_above_the_conduction_edge_eV": 0.112, "optical_mass_in_electron_masses": 0.377, "unscreened_plasma_energy_eV": 0.99}, "undoped_with_rigid_bands": {"fermi_level_above_the_conduction_edge_eV": 0.112, "optical_mass_in_electron_masses": 0.376, "unscreened_plasma_energy_eV": 0.991, "states_at_the_fermi_level_per_eV_cm3": 3.7e+21}}, "band_at_the_fermi_surface": {"slope_over_the_undoped_band's": 0.98, "at_each_pair_of_k_points": [0.98, 0.98], "with_only_the_seven_nearest_put_down_to_the_array": 0.97, "with_the_array's_own_slowing": 0.92, "weight_kept_percent": 92, "on_the_dopant_percent": 3.4, "mostly_in_its_shell": "s", "on_the_replaced_atom_when_undoped_percent": 0.9}}, "no_result": {"HSE06": "It wasn't run in this cell."}, "agreement": "The methods agree on the number of free carriers. At the undoped lattice the gap changes by no more than 0.01 eV in r²SCAN and LAK, and narrows in TASK. Against the rigid bands', the optical mass changes by no more than 8% in r²SCAN, TASK and LAK."}, "run_times": ["PBEsol relaxation of a doped cell in VASP, 6 runs (64 atoms): 208 to 390 s each on 8 vCPUs (AMD EPYC, Intel Xeon).", "r²SCAN relaxation of a doped cell in VASP (64 atoms): 868 s on 16 vCPUs (Intel Xeon).", "r²SCAN relaxation of a doped cell in VASP, 2 runs (64 to 128 atoms): 767 to 1,219 s each on 32 vCPUs (Intel Xeon).", "r²SCAN bands of the doped cell in VASP (128 atoms): 2,738 s on 32 vCPUs (AMD EPYC).", "r²SCAN stress of the doped cell in VASP (128 atoms): 4,763 s on 32 vCPUs (AMD EPYC).", "r²SCAN stress of the undoped cell in VASP (128 atoms): 3,010 s on 32 vCPUs (AMD EPYC).", "r²SCAN bands of the undoped cell in VASP (128 atoms): 2,208 s on 32 vCPUs (AMD EPYC).", "r²SCAN bands of the undoped cell with carriers in a uniform background in VASP (128 atoms): 3,720 s on 32 vCPUs (AMD EPYC).", "TASK bands of the doped cell in VASP (128 atoms): 2,055 s on 32 vCPUs (AMD EPYC).", "TASK bands of the undoped cell in VASP (128 atoms): 3,185 s on 32 vCPUs (AMD EPYC).", "TASK bands of the undoped cell with carriers in a uniform background in VASP (128 atoms): 2,694 s on 32 vCPUs (Intel Xeon).", "LAK bands of the doped cell in VASP (128 atoms): 1,699 s on 32 vCPUs (AMD EPYC).", "LAK bands of the undoped cell in VASP (128 atoms): 3,202 s on 32 vCPUs (AMD EPYC).", "LAK bands of the undoped cell with carriers in a uniform background in VASP (128 atoms): 1,986 s on 32 vCPUs (Intel Xeon)."]}